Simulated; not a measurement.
{"formula": "K2SO4", "space_group": "Pnma", "property": "the phonon spectrum, its stability, and the vibrational entropy and zero-point energy", "method": {"name": "harmonic phonons, starting from the crystal as relaxed in r²SCAN", "program": "dft", "settings": {"functional": "r2SCAN"}, "run_in": "r²SCAN", "as_run": ["Harmonic phonons with r²SCAN, by frozen waves at 8 distinct wavevectors, interpolated by phonopy from a superlattice that is at least 11 Å across. The LO–TO splitting is from Born charges and ε∞ found by perturbation theory with r²SCAN."], "by_quantity": ["standard entropy: r²SCAN, harmonic, at 298 K", "heat capacity: r²SCAN, harmonic, at constant volume, at 298 K", "highest phonon at Γ without LO–TO splitting: r²SCAN, harmonic"], "in_general": "Force constants come from frozen waves, after relaxing the crystal again if the functional is another, and the LO–TO splitting from Born charges. Anharmonicity is left out, so a structure that heat keeps stable can have imaginary modes. Soft modes depend strongly on the cell, and therefore on the functional. Nine in ten simple crystals' entropies lie within 6% of measured ones (76 tests; CRC Handbook; Robie and Hemingway, 1995). The DFT code gives the forces and Born charges. Our own scripts find the force constants and frequencies at the calculated wavevectors. phonopy interpolates between them, and the scripts sum over its modes."}, "notes": ["Harmonic phonons with r²SCAN, by frozen waves at 8 distinct wavevectors, interpolated by phonopy from a superlattice that is at least 11 Å across. The LO–TO splitting is from Born charges and ε∞ found by perturbation theory with r²SCAN.", "Dispersion: every mode's frequency in cm⁻¹ along three lines from Γ, in the reciprocal axes of the conventional cell, up to the wave that doubles the primitive cell. A point with * is interpolated. At ζ = 0 the modes have the field of a long wave along that line."], "values": {"has_no_imaginary_phonon_by_r²SCAN": true, "lowest_optical_phonon_at_Γ_(negative_if_imaginary)_by_r²SCAN_in_cm⁻¹": 47, "highest_phonon_at_Γ_without_the_LO_shift_by_r²SCAN_in_cm⁻¹": 1164, "lowest_phonon_among_the_waves_that_double_the_cell_(negative_if_imaginary)_by_r²SCAN_in_cm⁻¹": 34, "most_imaginary_phonon_(negative_or_0_if_there_is_none)_by_r²SCAN_in_cm⁻¹": 0, "top_of_the_phonon_spectrum_by_r²SCAN_in_cm⁻¹": 1189, "mean_phonon_frequency_by_r²SCAN_in_cm⁻¹": 406, "ratio_of_the_lowest_phonon_gap's_upper_edge_to_its_lower_(1_if_there_is_no_gap)_by_r²SCAN": 1.91, "zero-point_energy_by_r²SCAN_in_meV_per_atom": 75.5, "vibrational_entropy_at_298_K_by_r²SCAN_in_J/(K·mol_of_atoms)": 24.8, "harmonic_heat_capacity_at_298_K_by_r²SCAN_in_J/(K·mol_of_atoms)": 18.0}, "structure": {"cell": {"a": 7.46, "b": 5.739, "c": 10.038}, "sites": [["K", "4c", 0.0116, 0.25, 0.2013], ["K", "4c", 0.3295, 0.25, 0.9103], ["S", "4c", 0.2671, 0.25, 0.5799], ["O", "4c", 0.2015, 0.25, 0.4398], ["O", "4c", 0.4651, 0.25, 0.5835], ["O", "8d", 0.1975, 0.0388, 0.6481]], "relaxed_in": "r²SCAN", "starting_structure": "a measured one from the Crystallography Open Database"}, "notes_on_the_results": {"notes": ["Stability: no mode is imaginary at the wavevectors that were calculated, and the interpolation finds none between them, though it can miss a weak instability to a uniform strain.", "At Γ the optical modes are at 47, 50, 69, 73, 76, 84, 88, 90, 92, 96, 102, 102, 102, 104, 106, 108, 110, 111, 113, 116, 118, 121, 122, 125, 126, 128, 130, 133, 135, 139, 140, 142, 145, 146, 146, 150, 155, 160, 160, 161, 168, 172, 177, 186, 187, 439, 441, 443, 444, 445, 448, 449, 450, 601, 604, 605, 605, 606, 607, 608, 610, 612, 612, 616, 623, 978, 978, 979, 979, 1088, 1100, 1100, 1102, 1103, 1106, 1107, 1120, 1142, 1143, 1164 and 1164 cm⁻¹. That is without the field of a longitudinal wave, with which the highest is 1189 cm⁻¹. No mode elsewhere is higher.", "On the zone's boundary, where a wave doubles the cell, the lowest mode at each point is 34 cm⁻¹ at q = (0, 0, 1/2), 53 cm⁻¹ at q = (1/2, 0, 0), 54 cm⁻¹ at q = (0, 1/2, 1/2), 56 cm⁻¹ at q = (0, 1/2, 0), 66 cm⁻¹ at q = (1/2, 0, 1/2), 75 cm⁻¹ at q = (1/2, 1/2, 0) and 76 cm⁻¹ at q = (1/2, 1/2, 1/2). The softest has 46% of its kinetic energy on O, 37% on K and 18% on S, and moves the atoms mostly along b. O moves furthest. Here q is in the reciprocal axes of the conventional cell.", "Branches, with each element's share of their kinetic energy: 48 from 0 to 229 cm⁻¹ (50% K, 42% O); 8 from 438 to 453 cm⁻¹ (100% O); 12 from 599 to 623 cm⁻¹ (78% O, 21% S); 4 from 978 to 979 cm⁻¹ (100% O); 12 from 1088 to 1189 cm⁻¹ (55% O, 45% S). The widest gap between them spans 355 cm⁻¹. The lowest gap runs from 229 to 438 cm⁻¹, and the frequency of its upper edge is 1.91 times that of its lower edge.", "The mean frequency is 406 cm⁻¹. By element it is 127 for K, 676 for S and 478 for O. At 298 K the root-mean-square displacement along one axis, averaged over all directions, is 0.133 Å for K, 0.103 Å for S and 0.149 Å for O.", "The zero-point energy is 75.5 meV per atom, and the vibrational free energy, with it, is 36 meV per atom at 298 K, −66 at 600 K and −253 at 1000 K. At 298 K the entropy is 24.8 and the heat capacity at constant volume 18.0 J/(K·mol of atoms), which is 72% of 3R. These leave out anharmonicity and thermal expansion.", "Along (ζ, 0, 0), ζ = 0: 0 (×3), 47, 50, 69, 73, 76, 84, 88, 90, 92, 96, 102, 102, 102, 104, 106, 108, 110, 111, 113, 116, 118, 121, 125, 126, 126, 129, 130, 133, 135, 139, 140, 142, 145, 146, 146, 150, 160, 160, 161, 162, 168, 172, 186, 187, 229, 439, 441, 443, 444, 445, 448, 449, 450, 601, 604, 605, 605, 606, 608, 610, 611, 612, 616, 621, 623, 978 (×2), 979, 979, 1088, 1100, 1100, 1102, 1103, 1106, 1107, 1142, 1143, 1163, 1164, 1189; ζ = 1/4*: 30, 30, 51, 52, 58, 74, 74, 76, 83, 86, 90, 95, 95, 95, 99, 104, 105, 106, 109, 110, 117, 117, 117, 119, 120, 121, 125, 130, 131, 132, 132, 135, 137, 137, 139, 142, 143, 149, 151, 154, 159, 159, 165, 169, 171, 184, 194, 223, 440, 443, 444, 444, 444, 448, 449, 449, 601, 603, 605, 606, 606, 608, 608, 609, 614, 617, 621, 622, 978, 978, 979 (×2), 1089, 1097, 1101, 1102, 1102, 1105, 1111, 1136, 1150, 1162, 1167, 1186; ζ = 1/2: 53 (×2), 55 (×2), 68 (×2), 82 (×2), 85 (×2), 93 (×2), 96 (×2), 101 (×2), 105 (×2), 108 (×2), 114 (×2), 115 (×2), 121 (×2), 124 (×2), 134 (×2), 135 (×2), 138 (×2), 141 (×2), 145 (×2), 153 (×2), 156 (×2), 166 (×2), 177 (×2), 208 (×2), 441 (×2), 445 (×2), 447 (×2), 447 (×2), 602 (×2), 605 (×2), 607 (×2), 608 (×2), 617 (×2), 621 (×2), 979 (×2), 979 (×2), 1093 (×2), 1102 (×2), 1104 (×2), 1122 (×2), 1159 (×2), 1177 (×2).", "Along (0, ζ, 0), ζ = 0: 0 (×3), 47, 50, 69, 73, 76, 88, 90, 92, 93, 96, 102, 102, 102, 104, 106, 108, 110, 111, 113, 116, 118, 121, 122, 125, 126, 128, 130, 133, 138, 139, 140, 142, 145, 146, 146, 155, 160, 160, 161, 168, 172, 177, 186, 187, 214, 439, 441, 443, 444, 445, 448, 449, 450, 601, 604, 605, 606, 607, 608, 610, 612, 612, 616, 616, 623, 978, 978, 979, 979, 1088, 1100, 1100, 1102, 1106, 1107, 1120, 1142, 1143, 1164, 1164, 1173; ζ = 1/4*: 33, 39, 49, 64, 67, 68, 79, 84, 84, 91, 95, 96, 97, 98, 107, 107, 107, 109, 110, 111, 112, 112, 113, 119, 120, 122, 122, 128, 128, 129, 130, 136, 141 (×2), 143, 143, 146, 150, 151, 158, 162, 163, 167, 168, 175, 186, 187, 203, 439, 440, 442, 445, 447, 448, 450, 452, 600, 602, 604, 606, 609, 611, 613, 613, 614, 615, 616, 620, 978, 978 (×2), 979, 1089, 1097, 1103, 1104, 1110, 1111, 1124, 1138, 1142, 1156, 1160, 1172; ζ = 1/2: 56 (×2), 61 (×2), 81 (×2), 82 (×2), 94 (×2), 94 (×2), 99 (×2), 104 (×2), 108 (×2), 111 (×2), 115 (×2), 120 (×2), 124 (×2), 126 (×2), 126 (×2), 133 (×2), 134 (×2), 139 (×2), 154 (×2), 155 (×2), 166 (×2), 170 (×2), 174 (×2), 188 (×2), 439 (×2), 442 (×2), 450 (×2), 452 (×2), 601 (×2), 606 (×2), 611 (×2), 612 (×2), 614 (×2), 616 (×2), 978 (×2), 978 (×2), 1095 (×2), 1098 (×2), 1118 (×2), 1130 (×2), 1145 (×2), 1166 (×2).", "Along (0, 0, ζ), ζ = 0: 0 (×3), 47, 50, 70, 73, 76, 84, 88, 90, 92, 96, 102, 102, 102, 104, 106, 108, 110, 111, 116, 118, 119, 122, 124, 125, 126, 128, 130, 133, 135, 139, 140, 145, 146, 146, 150, 151, 155, 160, 160, 168, 172, 177, 183, 187, 221, 439, 441, 443, 444, 445, 448, 449, 450, 604, 605, 605, 606, 607, 608, 608, 610, 612, 616, 616, 623, 978, 978, 979, 979, 1088, 1100, 1102, 1103, 1106, 1107, 1120, 1141, 1143, 1164, 1164, 1168; ζ = 1/4*: 18, 23, 38, 43, 52, 70, 75, 76, 85, 87, 88, 95 (×2), 97, 98, 101, 103, 110, 110, 111, 112, 116, 118, 119, 120, 121, 122, 126, 126, 130, 131, 132, 138, 139, 144, 145, 146, 149, 153, 156, 159, 160, 168, 172, 183, 183, 191, 217, 440, 441, 443, 443, 446, 448, 449, 450, 604, 605, 605, 606, 607, 608, 609, 609, 612, 614, 619, 622, 978, 978, 979, 979, 1090, 1100, 1101, 1102, 1104, 1105, 1124, 1136, 1149, 1161, 1165, 1168; ζ = 1/2: 34 (×2), 42 (×2), 73 (×2), 76 (×2), 79 (×2), 88 (×2), 95 (×2), 100 (×2), 102 (×2), 113 (×2), 115 (×2), 116 (×2), 119 (×2), 123 (×2), 128 (×2), 130 (×2), 138 (×2), 145 (×2), 147 (×2), 157 (×2), 159 (×2), 171 (×2), 183 (×2), 205 (×2), 441 (×2), 443 (×2), 447 (×2), 449 (×2), 605 (×2), 605 (×2), 607 (×2), 609 (×2), 612 (×2), 621 (×2), 978 (×2), 979 (×2), 1095 (×2), 1101 (×2), 1105 (×2), 1130 (×2), 1155 (×2), 1167 (×2)."]}, "run_times": {"this_calculation": ["r²SCAN single point (28 atoms, 32 k-points): 17 s on 4 vCPUs (AMD EPYC).", "r²SCAN single point, 109 runs: from 10 s (28 atoms, 32 k-points) to 56 s (56 atoms, 16 k-points) on 16 vCPUs, summing to 43 min.", "r²SCAN DFPT permittivity and Born charges with their ground state (28 atoms, 24 k-points): 80 s on 16 vCPUs (AMD EPYC).", "phonopy, phonon spectrum and thermal properties from given force constants (28 atoms): 6 s on 4 vCPUs (AMD EPYC).", "phonopy, phonon dispersion from given force constants (28 atoms): 2 s on 4 vCPUs (AMD EPYC).", "Together these used 12 vCPU-hours."]}}